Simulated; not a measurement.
{"formula": "Pb2MnWO6", "space_group": "Fm-3m", "property": "infrared spectrum", "method": {"name": "r²SCAN+U (U = 1.7 eV on Mn and 3 eV on W), from the harmonic vibrations at Γ and the Born charges, with those charges from Berry phases, and with the electronic permittivity in HSE06", "program": "dft", "known_error": "In our tests of r²SCAN on 200 measured infrared and Raman lines of 41 crystals, half of the frequencies were within 1.6% and nine in ten within 7%, soft ones worst, but no intensity was compared with a measurement; none of those tests was on a magnet."}, "notes": ["In our tests HSE06's electronic permittivity was 5% below the measured one in MnO, and 7 to 25% below PBEsol+U's in four oxides.", "By symmetry, the optical modes are A1g + Eg + 2T2g, seen in Raman spectra alone; 4T1u, seen in infrared spectra alone; and T1g + T2u, seen in neither.", "Only a few kinds of bond are examined in naming a mode's motion, so it may also stretch others.", "The magnetic order has less symmetry than the atoms, and the modes are averaged over its domains, so any splitting that it causes is left out.", "The lines are at their harmonic, transverse frequencies, and a negative one is imaginary. Stability away from Γ wasn't calculated. Intensities are areas, averaged over directions and for a mole of the formula as it's written. A relative one has the largest as 100, and is null where symmetry forbids the line. Only the main shares of the kinetic energy are given.", "The values leave out spin–orbit coupling.", "The remaining notes are on the crystal's structure and ground state.", "A real form can lie above another if it is made at high pressure or temperature. DFT can also misrank two forms, as r²SCAN puts rutile above anatase, and hcp Co above bcc.", "In our tests on oxides, the gap in r²SCAN with a U missed measured ones by 0.5 eV on average, and was about as often too wide as too narrow.", "With spin–orbit coupling a gap in r²SCAN+U is usually too narrow, so it needn't be nearer the real one than the gap without.", "r²SCAN+U can choose the wrong magnetic order, or give one to a crystal that really has none."], "caution": "Some of these results are doubtful; see the notes after them.", "structure": {"cell": {"a": 8.101}, "sites": [["Pb", "8c", 0.25, 0.25, 0.25], ["Mn", "4a", 0, 0, 0], ["W", "4b", 0.5, 0.5, 0.5], ["O", "24e", 0.2633, 0, 0]], "relaxed_in": "r²SCAN+U (U = 1.7 eV on Mn and 3 eV on W)", "starting_structure": "a calculated one from the Materials Project"}, "values": {"infrared_active_lines": 4, "strongest_line_cm-1": null, "as_calculated_for_the_unstable_structure": {"strongest_line_cm-1": null, "its_intensity_km_per_mol": null, "total_intensity_km_per_mol": 12800, "highest_polar_longitudinal_frequency_cm-1": 711, "lines": [{"frequency_cm-1": -169, "symmetry": "T1g", "relative_intensity": null, "raman_active": false, "kinetic_energy": "O 100%"}, {"frequency_cm-1": -108, "symmetry": "T1u", "relative_intensity": 100, "raman_active": false, "kinetic_energy": "O 56%, Pb 33%"}, {"frequency_cm-1": 13, "symmetry": "T2g", "relative_intensity": null, "raman_active": true, "kinetic_energy": "Pb 99%"}, {"frequency_cm-1": 126, "symmetry": "T2u", "relative_intensity": null, "raman_active": false, "kinetic_energy": "O 100%"}, {"frequency_cm-1": 165, "symmetry": "T1u", "relative_intensity": 65, "raman_active": false, "kinetic_energy": "Mn 44%, O 24%, W 20%"}, {"frequency_cm-1": 256, "symmetry": "T1u", "relative_intensity": 12, "raman_active": false, "kinetic_energy": "Mn 48%, W 42%"}, {"frequency_cm-1": 368, "symmetry": "T2g", "relative_intensity": null, "raman_active": true, "kinetic_energy": "O 99%"}, {"frequency_cm-1": 590, "symmetry": "Eg", "relative_intensity": null, "raman_active": true, "kinetic_energy": "O 100%", "motion": "stretches W–O"}, {"frequency_cm-1": 600, "symmetry": "T1u", "relative_intensity": 91, "raman_active": false, "kinetic_energy": "O 97%", "motion": "stretches W–O"}, {"frequency_cm-1": 844, "symmetry": "A1g", "relative_intensity": null, "raman_active": true, "kinetic_energy": "O 100%", "motion": "stretches W–O"}]}}, "ground_state": {"method": "r²SCAN+U", "program": "dft", "energy_above_hull_meV_per_atom": 44, "magnetic_order": "antiferromagnetic"}, "notes_on_the_results": {"notes": ["The mode at 108i cm⁻¹ would give the strongest line if its frequency were real. The second strongest line, at 600 cm⁻¹, is 91% as strong as the strongest, so a small error could make them change places. No line or strength counts as a value, since the structure is unstable.", "The Born charges, as means over directions and each element's atoms, are 3.84 for Pb, 3.06 for Mn, 7.43 for W and −3.03 for O. A line's dipole needn't follow from the mean Born charges, since their principal values run from −4.34 to −2.37 for O.", "An imaginary frequency means that in r²SCAN+U the crystal would distort along that vibration. Moving the atoms along the vibration at 169i cm⁻¹ would lower the space group to I4/m, R-3 or C2/m, or further, depending on how its components are combined.", "The remaining notes are on the crystal's structure and ground state.", "The crystal lies 44 meV per atom above another structure of this formula, one from the Materials Project in space group Pnma."]}, "run_times": {"this_property": ["r²SCAN+U finite-difference Γ-point phonons with their ground state (20 atoms, 64 k-points, spin-polarised): 2.1 min on 16 vCPUs (AMD EPYC).", "r²SCAN+U single point with Berry-phase polarisation, 9 runs (20 atoms, 5×5×5 k-mesh, spin-polarised): 12 to 35 s each on 16 vCPUs (AMD EPYC), summing to 3.9 min.", "HSE06 single point (20 atoms, 25 k-points, spin-polarised): 29 s on 16 vCPUs (AMD EPYC).", "HSE06 DFPT permittivity and Born charges with their ground state (20 atoms, 25 k-points, further k-points of its own for the field's response, spin-polarised): 3.2 min on 32 vCPUs (AMD EPYC).", "Together these used 3.5 vCPU-hours."]}}